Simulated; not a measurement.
{"formula": "LaPd4Ga2", "space_group": "P4_2/mnm", "property": "optical response and colour of a metal", "method": {"name": "r²SCAN", "program": "dft", "known_error": "In our tests on 21 metals, its reflectance near 633 nm missed the measured one by 4 percentage points in the median, but by 19 to 28 in copper, TiN and AuAl₂, and in an earlier test by 38 in VN."}, "notes": ["The spectrum is that of independent particles, without local fields or spin–orbit coupling. The free electrons' damping isn't calculated, but taken as 0.1 eV. The transitions between bands are smeared by 0.1 eV, and their lifetimes, which would smooth peaks and dips, are left out.", "A reflectance is a flat surface's at normal incidence, and the colour is that of its mirror reflection in daylight. They and ε are means over polarisations. The film is free-standing and has that mean ε, and the sunlight is AM1.5G. The sphere is far smaller than the wavelength, and a value for a range is a mean over photon energy.", "r²SCAN misplaces the f levels of La, so the transitions from or to them are unreliable.", "The lowest plasmon is taken as the first energy at which ε₁ rises through zero with an ε₂ under 2, or under 5 if that zero is sharp."], "values": {"unscreened_plasma_energy_of_free_electrons_eV": 3.96, "least_unscreened_plasma_energy_over_polarisations_eV": 3.23, "polarisation_of_plasmon_and_onset": "along c", "lowest_plasmon_eV": null, "interband_onset_eV": null, "reflectance_percent": {"450 nm": 55, "550 nm": 58, "633 nm": 60, "650 nm": 59}, "permittivity_at_633_nm": {"ε1": -6.3, "ε2": 23}, "interband_ε2": {"0.5 eV": 67, "0.75 eV": 49, "1 eV": 32, "1.25 eV": 32, "1.5 eV": 24, "2 eV": 21, "3 eV": 13, "5 eV": 5.9}, "plasmonic_quality_−ε1/ε2_at_633_nm": 0.28, "colour_CIELAB": {"L*": 81, "a*": 0, "b*": 3, "C*": 3}, "sunlight_absorbed_by_an_opaque_piece_percent": 39, "daylight_through_a_10_nm_film_percent": 24, "width_of_hyperbolic_range_eV": 0.0, "absorption_of_a_small_sphere_in_water_um2_per_um3": {"400 to 700 nm": 16, "700 to 1350 nm": 5.4}, "mean_interband_ε2_from_800_to_2500_nm": 39}, "structure": {"cell": {"a": 7.902, "c": 3.975}, "sites": [["La", "2a", 0, 0, 0], ["Pd", "8i", 0.1666, 0.5812, 0], ["Ga", "4f", 0.277, 0.277, 0]], "relaxed_in": "r²SCAN", "starting_structure": "a calculated one from the Alexandria database"}, "ground_state": {"method": "r²SCAN", "program": "dft", "energy_above_hull_meV_per_atom": 51, "magnetic_order": "none"}, "notes_on_the_results": {"notes": ["The free electrons' plasma energy is 3.96 eV (3.2 across c and 5.1 along c). The plasmon is given for light polarised along c, where the crystal conducts best. That polarisation's ε₁ first rises through zero at 1.19 eV, but with an ε₂ of 31 that is too damped to count as a plasmon. That polarisation has no plasmon up to 24 eV.", "For light polarised along c, the ε₂ of the transitions between bands is already over 1 at 0.3 eV, the lowest energy that is looked at, so no onset is given.", "At 633 nm, by axis, ε is −0.40 + 19i across c and −18 + 30i along c. Depending on the polarisation, it reflects 53% across c and 72% along c, a contrast of 19 points.", "The absorption of a small sphere of it in water has no strong, clear peak between 0.5 and 5 eV, but rises to 80 μm² per μm³ by 5 eV. The sphere's plasmon needs ε₁ near −3.5 and a small ε₂.", "From 1.68 eV to 1.90 eV, ε₁ is negative for one polarisation and positive for another, and that is the widest of several such stretches. But to count as hyperbolic it has to be larger in size than ε₂ in both, and no such range is 0.05 eV wide. Within that stretch it comes nearest at 1.80 eV, where ε is 1.1 + 19i across c and −7.4 + 38i along c."]}, "run_times": {"this_property": ["r²SCAN single point with independent-particle optics (14 atoms, 224 k-points, 112-point k-mesh for the optics, 249 bands, k·p interpolation between the k-points): 4.8 min on 4 vCPUs (Intel Xeon)."]}}